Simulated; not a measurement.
{"formula": "RaCmCl5", "space_group": "C2/c", "property": "refractive index and optical absorption", "method": {"name": "r²SCAN+rVV10 by independent particles, moved to HSE06's gap, without excitons, local fields, phonons or spin–orbit coupling", "program": "dft", "known_error": "We have no test on magnets, and in our tests on 54 other crystals with direct gaps over 1.2 eV, it missed the refractive index measured below the gap by 3% on average."}, "notes": ["In a magnet one shift for all transitions is crude, and those within an ion's own shell, which colour many such crystals, are missing. If p, d or f levels of Cm form a band edge, spin–orbit coupling mixes them, which can brighten a weak or forbidden transition, though not one that parity forbids, and can shrink the spread between polarisations. r²SCAN+rVV10 misplaces the f levels of Cm, so the transitions from or to them are unreliable.", "Spin–orbit coupling, which is left out, narrows the band gap by an estimated 0.26 eV, and may move the onsets by as much.", "The onsets share the error of HSE06's gap. We have no test on such magnets, and in our tests on four magnetic dioxides of actinides HSE06 missed the measured gap by 0.3 eV on average.", "The remaining notes are on the crystal's structure and ground state.", "Nearly all the compounds of Cm and Ra from which the hull is built are copies of like elements' compounds, so a missing competing phase is likelier than usual.", "The gap of a halide in r²SCAN+rVV10 is typically 25 to 35% too narrow, by our tests.", "With spin–orbit coupling a gap in r²SCAN+rVV10 is usually too narrow, so it needn't be nearer the real one than the gap without.", "r²SCAN+rVV10 can choose the wrong magnetic order, or give one to a crystal that really has none."], "caution": "The crystal's structure or ground state is in some doubt; see the notes after the results.", "values": {"refractive_index_at_long_wavelengths": 1.85, "electronic_permittivity": 3.41, "refractive_index_at_589_nm": 1.87, "refractive_index_at_589_nm_by_polarisation": {"at 42° from c": 1.85, "at 45° from a": 1.88, "along b": 1.89}, "birefringence_at_long_wavelengths": 0.032, "birefringence_at_589_nm": 0.034, "abbe_number": 47, "onset_of_direct_absorption_at_1_per_μm_eV": 5.6, "onset_above_band_gap_eV": 0.19, "onset_of_direct_absorption_at_10_per_μm_eV": 5.99, "direct_absorption_at_589_nm_per_μm": 0, "efficiency_of_an_ideal_solar_cell_0.5_μm_thick_by_direct_absorption_percent": 0.0}, "structure": {"cell": {"a": 5.585, "b": 19.519, "c": 6.916, "beta": 92.65}, "sites": [["Ra", "4e", 0, 0.1714, 0.25], ["Cm", "4e", 0, 0.4229, 0.25], ["Cl", "4e", 0, 0.8721, 0.25], ["Cl", "8f", 0.0084, 0.3119, 0.9969], ["Cl", "8f", 0.2453, 0.4688, 0.5953]], "relaxed_in": "r²SCAN+rVV10", "starting_structure": "a guess, made by putting other elements into another crystal's structure, with its cell estimated from like compounds, by learned potentials and a fit to DFT's volumes"}, "ground_state": {"method": "r²SCAN+rVV10", "program": "dft", "energy_above_hull_meV_per_atom": 0, "magnetic_order": "ferromagnetic", "kind_of_order_is_decided_in_this_method": false}, "notes_on_the_results": {"notes": ["Every transition is moved up by 1.56 eV, which makes the least direct gap 5.43 eV, as in HSE06. The band gap in HSE06 is 5.41 eV, and without phonons nothing is absorbed between the two.", "The transition across r²SCAN+rVV10's least direct gap, at Γ, is forbidden or nearly so: its Kane energy 2|p|²/m is under 0.01 eV. The first transition at that point whose mean Kane energy is 1 eV or more lies 1.08 eV higher.", "Some polarisation reaches 1 per μm at 5.57 eV, and at 5.65 eV all of them do, a spread of 0.08 eV. The first polarisation lies at 11° from a and the last along b, 90° apart.", "Up to 12 eV, the mean ε₂, smoothed by 0.1 eV, has peaks of 0.96 at 6.1 eV and 5.7 at 10.0 eV.", "The remaining notes are on the crystal's structure and ground state.", "Two compounds that might be among its lowest competing phases, Ra₄Cm₃Cl₁₆ (structure by analogy, space group R-3, with 46 atoms in its primitive cell) and Ra₉Cm₆Cl₃₄ (structure by analogy, space group I4/m, with 49 atoms in its primitive cell), went uncalculated, so the energy above the hull may be too low.", "The magnetic order is undecided, since the lowest states are too close to rank with confidence.", "The gap depends on the order: in r²SCAN+rVV10 and on the same k-points, another state, with opposed spins and no net moment, has a gap that is 0.11 eV wider."]}, "run_times": {"this_property": ["HSE06 single point with band energies (14 atoms, 15 k-points, bands at 6 k-points, spin-polarised): 4.3 min on 32 vCPUs (Intel Xeon).", "r²SCAN+rVV10 single point with independent-particle optics, 2 runs (14 atoms, 144 k-points, spin-polarised): 2.8 min (1 k-point for the optics, 68 empty bands) and 29 min (102 empty bands, k·p interpolation between the k-points) on 16 vCPUs (Intel Xeon).", "Together these used 11 vCPU-hours."]}}